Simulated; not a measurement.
{"formula": "HgMn5Br12", "space_group": "C2/m", "property": "refractive index and optical absorption", "method": {"name": "r²SCAN+U+rVV10 by independent particles, moved to HSE06's gap, without excitons, local fields, phonons or spin–orbit coupling", "program": "dft", "known_error": "We have no test on magnets, and in our tests on 54 other crystals with direct gaps over 1.2 eV, it missed the refractive index measured below the gap by 3% on average."}, "notes": ["In a magnet one shift for all transitions is crude, and those within an ion's own shell, which colour many such crystals, are missing. Local fields would lower the index and the absorption most for light polarised perpendicular to its layers. In our tests on four layered semiconductors, that index less the one within the layers was 0.2 to 0.6 too high, so a large birefringence may be half the real one, and a small one many times too small or of the wrong sign. If p, d or f levels of Hg form a band edge, spin–orbit coupling mixes them, which can brighten a weak or forbidden transition, though not one that parity forbids.", "Spin–orbit coupling, which is left out, narrows the band gap by an estimated 0.11 eV, and may move the onsets by as much.", "The onsets share the error of HSE06's gap. We have no test on such magnets, and in our tests on 44 magnetic insulators of 3d metals HSE06 missed the measured gap by 0.7 eV on average.", "The remaining notes are on the crystal's structure and ground state.", "In our tests on five chlorides and bromides, the gap in r²SCAN with a U was up to 1.5 eV too narrow.", "With spin–orbit coupling a gap in r²SCAN+U+rVV10 is usually too narrow, so it needn't be nearer the real one than the gap without.", "r²SCAN+U+rVV10 can choose the wrong magnetic order, or give one to a crystal that really has none."], "caution": "The crystal's structure or ground state is in some doubt; see the notes after the results.", "values": {"refractive_index_at_long_wavelengths": 1.99, "electronic_permittivity": 3.98, "refractive_index_at_589_nm": 2.05, "refractive_index_at_589_nm_by_polarisation": {"perpendicular to the ab plane": 2.02, "along a": 2.07, "along b": 2.07}, "birefringence_at_long_wavelengths": 0.049, "birefringence_at_589_nm": 0.055, "abbe_number": 23, "onset_of_direct_absorption_at_1_per_μm_eV": 3.52, "onset_above_band_gap_eV": 0.31, "onset_of_direct_absorption_at_10_per_μm_eV": 4.39, "direct_absorption_at_589_nm_per_μm": 0, "efficiency_of_an_ideal_solar_cell_0.5_μm_thick_by_direct_absorption_percent": 1.4}, "structure": {"cell": {"a": 6.738, "b": 11.672, "c": 12.724, "beta": 79.85}, "sites": [["Hg", "2a", 0, 0, 0], ["Mn", "2d", 0, 0.5, 0.5], ["Mn", "4g", 0, 0.3334, 0], ["Mn", "4h", 0, 0.1667, 0.5], ["Br", "4i", 0.2064, 0, 0.3798], ["Br", "4i", 0.3887, 0, 0.8756], ["Br", "8j", 0.2068, 0.3335, 0.3799], ["Br", "8j", 0.1321, 0.1735, 0.1243]], "relaxed_in": "r²SCAN+U+rVV10 (U = 1.7 eV on Mn)", "starting_structure": "a guess, made by putting other elements into another crystal's structure, and relaxing or resizing it with learned potentials"}, "ground_state": {"method": "r²SCAN+U+rVV10", "program": "dft", "energy_above_hull_meV_per_atom": 7, "magnetic_order": "ferrimagnetic", "kind_of_order_is_decided_in_this_method": false}, "notes_on_the_results": {"notes": ["Every transition is moved up by 0.70 eV, which makes the least direct gap 3.21 eV, as in HSE06. That is also its band gap. The calculated cell is nearly 3 copies of a smaller one, whose bands it folds together, so the least direct gap here may be an indirect gap of that smaller cell.", "The transition across r²SCAN+U+rVV10's least direct gap, at Γ in this cell's folded zone, is forbidden or nearly so: its Kane energy 2|p|²/m is under 0.01 eV. The first transition at that point whose mean Kane energy is 1 eV or more lies 0.80 eV higher.", "Direct absorption that is under 1 per μm, but can still matter in a thick piece, begins at the least direct gap of 3.21 eV.", "The polarisations' onsets lie close together: their spread, from where one reaches 1 per μm to where all do, is 0.05 eV.", "Up to 10 eV, the mean ε₂, smoothed by 0.1 eV, has peaks of 2.1 at 5.1 eV, 6.7 at 7.6 eV and 5.3 at 9.5 eV.", "The remaining notes are on the crystal's structure and ground state.", "The magnetic order is undecided, since the lowest states are too close to rank with confidence."]}, "run_times": {"this_property": ["HSE06 single point with band energies (18 atoms, 18 k-points, bands at 6 k-points, spin-polarised): 83 s on 16 vCPUs (Intel Xeon).", "r²SCAN+U+rVV10 single point with independent-particle optics (18 atoms, 96 k-points, 24-point k-mesh for the optics, 205 bands, k·p interpolation between the k-points, spin-polarised): 2.0 min on 16 vCPUs (Intel Xeon).", "r²SCAN+U+rVV10 single point with independent-particle optics (18 atoms, 96 k-points, 1 k-point for the optics, 63 empty bands, spin-polarised): 97 s on 16 vCPUs (Intel Xeon).", "Together these used 81 vCPU-minutes."]}}